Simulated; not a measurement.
{"material": "AlN with C on 2.08% of the anion sites and O on 2.08% of the anion sites, stress-free", "series": ["Wurtzites with 1 C on anion sites and 1 O on anion sites, in a cell of 48 formula units, stress-free: the host changes", "AlN with n C on anion sites and n O on anion sites, in a cell of 48 formula units, stress-free: the number n changes"], "method": "Plane-wave PAW DFT in our DFT code, with static nuclei, in a neutral periodic cell of 48 formula units, Al48CN46O. Structures were searched with the learned potential PET-MAD, which also proposed the steps, and relaxed on r²SCAN+rVV10's forces at the k-point (¼, ¼, ¼). Values in r²SCAN, PBEsol and LDA are each relaxed again in that functional, on its own lattice, and HSE06's are single points on the r²SCAN+rVV10 structures. Energies, gaps and charges are taken on four k-points that include Γ, after a search for lower electronic states, which also tries spin in the main method, and in the others if the gap is narrow. A gap is between the last filled and the first empty level there, a defect's included. The smooth cutoff is centred at 570 eV, or 510 eV in HSE06. The cell's size and c/a are free, and it keeps its hexagonal shape. VASP 6.6.1 repeated the r²SCAN+rVV10 points at (¼, ¼, ¼) and 600 eV. Coordinations are Hoppe's effective ones, with their weighted bond lengths. The dopants' and vacancies' sites aren't searched again in the reversed state, so it can differ in energy. Uniform reversal is a climbing elastic band on which the columns of atoms along c are held in step. The atoms are otherwise free. A barrier is its top over the starting state. That top wasn't tested for a second unstable direction, so a lower way may lie beside it. The polarisation is half the charge that a reversal moves along c, by Berry phases. Those phases, and the images' and the reversed state's energies, are at (¼, ¼, ¼). The steepest slope is the field along c at which the band's own path would run downhill throughout. Nothing is relaxed in a field, so it only estimates the intrinsic coercive field. Real films switch by nuclei and moving walls, at lower fields. The free path holds no atoms, and its barrier depends on the cell's size. It was searched with PET-MAD, on which its way between the saddles rests. The other methods have only the saddle that is highest in the main one.", "known_errors": ["The checks against measurements give mean differences, for r²SCAN+rVV10 unless another method is named. Our marks were set beforehand. A value's is in brackets, and changes between compositions or stresses have to be within 50% of their size, with 80% going the right way.", "The polarisation, against the remanent one of AlScN, AlBN, AlYN, AlGdN, GaScN and ZnMgO films: 7% off on 15 values (mark 10%); the changes are 37% off; 6 of 6 go the right way. This met our marks.", "The steepest slope of a uniform reversal's energy against its polarisation, in stress-free cells, against alloy films' coercive fields: 4.0 times as large on 9 values (mark 50%). This missed our marks. In clamped AlScN it's 6 times. Films switch by nuclei and moving walls.", "That slope's relative changes, against those of coercive fields: the changes are 39% off; 12 of 14 go the right way. This met our marks.", "Barriers have no measured values. Other dopants weren't checked, nor the effects of vacancies.", "VASP's r²SCAN+rVV10 differs by 1% on 6 barriers (of 228 meV per formula unit on average).", "In undoped crystals, on 24 barriers (of 409 meV per formula unit on average), the differences from the RPA are 3% for r²SCAN+rVV10, 4% for r²SCAN, 8% for PBEsol, 4% for LDA and 2% for HSE06.", "The free path is searched twice, the second time harder, and the lower sound one is kept. ", "Our DFT code warns that the Berry phases' mesh is coarse, but 2×2×4 k-points changed 7 polarisations by 0.2% at most.", "Another quasi-random arrangement of the dopants changed 12 uniform barriers by 4% on average, and 19 meV per formula unit at most."], "starting_state": {"r²SCAN+rVV10": {"a_A": 3.109, "c_A": 4.976, "c_over_a": 1.6, "mean_u": 0.3859, "least_and_most_buckling_of_a_column_A": [0.1, 0.59], "volume_per_cation_site_A3": 20.83, "by_element": {"Al": {"coordination": 4.0, "bond_A": 1.89, "bader_charge_e": 2.5}, "N": {"coordination": 4.0, "bond_A": 1.889, "bader_charge_e": -2.5}, "C": {"coordination": 4.7, "bond_A": 1.96, "bader_charge_e": -3.16}, "O": {"coordination": 3.0, "bond_A": 1.856, "bader_charge_e": -1.76}}}, "gap_eV": {"r²SCAN+rVV10": 4.35, "HSE06": 5.06}}, "uniform_reversal": {"by the layered hexagonal structure": {"motion": "Each buckled layer flattens, and buckles the other way.", "barrier_meV_per_formula_unit": {"r²SCAN+rVV10": 213.9, "r²SCAN": 222.9, "PBEsol": 182.4, "LDA": 181.3, "HSE06": 212.1, "r²SCAN+rVV10 in VASP": 211.1}, "polarisation_uC_per_cm2": {"r²SCAN+rVV10": 129.7, "r²SCAN": 129.4, "PBEsol": 128.6, "LDA": 130.7}, "steepest_slope_as_a_field_there_and_back_MV_per_cm": {"r²SCAN+rVV10": [30.9, 30.9], "r²SCAN": [31.9, 32.0], "PBEsol": [26.9, 27.0], "LDA": [27.3, 27.3]}, "reversed_state's_energy_meV_per_formula_unit": {"r²SCAN+rVV10": 0.0, "r²SCAN": 0.0, "PBEsol": 0.0, "LDA": 0.0}, "r²SCAN+rVV10": {"anions'_mean_travel_against_the_cations_A": 1.135, "effective_charge_of_an_anion_over_that_travel_e": -2.97, "images": {"charge_switched_uC_per_cm2": [0.0, 7.8, 19.8, 37.8, 63.9, 97.4, 130.1, 162.0, 195.9, 221.9, 239.9, 251.5, 259.3], "energy_meV_per_formula_unit": [0.0, 16.5, 63.3, 130.0, 191.4, 214.1, 209.1, 214.1, 190.6, 128.9, 61.7, 16.5, 0.0], "largest_force_left_eV_per_A": 0.07}}, "top": {"r²SCAN+rVV10": {"a_A": 3.265, "c_A": 4.253, "c_over_a": 1.303, "mean_u": 0.4734, "least_and_most_buckling_of_a_column_A": [0.02, 0.12], "volume_per_cation_site_A3": 19.64, "by_element": {"Al": {"coordination": 4.4, "bond_A": 1.928, "bader_charge_e": 2.52}, "N": {"coordination": 4.4, "bond_A": 1.927, "bader_charge_e": -2.52}, "C": {"coordination": 5.0, "bond_A": 1.929, "bader_charge_e": -3.2}, "O": {"coordination": 3.8, "bond_A": 1.953, "bader_charge_e": -1.79}}}, "gap_eV": {"r²SCAN+rVV10": 3.84, "HSE06": 4.56}}}}, "lowest_free_path_found": {"search": "PET-MAD relaxed 10 paths, towards 1 reversed state. The one that was kept, by its r²SCAN+rVV10 top, began as the route by the layered hexagonal structure, taken by single columns. It has 23 high summits in PET-MAD, of which r²SCAN+rVV10 refined 1.", "barrier_meV_per_formula_unit": {"r²SCAN+rVV10": 79.7, "r²SCAN": 76.4, "PBEsol": 78.1, "LDA": 81.0, "HSE06": 77.1, "r²SCAN+rVV10 in VASP": 80.2}, "r²SCAN+rVV10": {"barrier_eV_per_cell": 3.83, "barrier_over_the_lowest_uniform_one": 0.37, "columns_at_the_top": {"under a fifth of the way": 7, "on their way": 2, "over four fifths of the way": 15}}, "top": {"r²SCAN+rVV10": {"a_A": 3.118, "c_A": 5.036, "c_over_a": 1.615, "mean_u": 0.5395, "least_and_most_buckling_of_a_column_A": [-0.62, 0.63], "volume_per_cation_site_A3": 21.2, "by_element": {"Al": {"coordination": 3.9, "bond_A": 1.885, "bader_charge_e": 2.5}, "N": {"coordination": 3.9, "bond_A": 1.884, "bader_charge_e": -2.5}, "C": {"coordination": 4.8, "bond_A": 1.97, "bader_charge_e": -3.17}, "O": {"coordination": 3.0, "bond_A": 1.842, "bader_charge_e": -1.76}}}, "gap_eV": {"r²SCAN+rVV10": 4.27, "HSE06": 4.98}}}, "changes": {"from": "AlN, stress-free", "the barrier to uniform reversal by the layered hexagonal structure, in meV per formula unit": {"r²SCAN+rVV10": -12.3, "r²SCAN": -11.9, "PBEsol": -12.1, "LDA": -12.8, "HSE06": -11.5, "methods_agree_on_the_sign": "yes"}, "the barrier on the lowest free path found, in meV per formula unit": {"r²SCAN+rVV10": -15.3, "r²SCAN": -15.0, "PBEsol": -14.4, "LDA": -15.0, "HSE06": -14.9, "methods_agree_on_the_sign": "yes"}, "the polarisation that reverses by the layered hexagonal structure, in μC/cm²": {"r²SCAN+rVV10": -5.3, "r²SCAN": -5.3, "PBEsol": -5.2, "LDA": -5.3, "methods_agree_on_the_sign": "yes"}}, "r²SCAN+rVV10_structure_at_the_top_by_the_layered_hexagonal_structure": {"cell_A": [[9.795, 0.0, 0.0], [0.0, 11.311, 0.0], [0.0, 0.0, 8.507]], "fractional_positions": {"Al": "0.9986 0.9993 0.9769; 0.1667 0.2500 0.9808; 0.9986 0.1659 0.2265; 0.1667 0.4165 0.2281; 0.0014 0.0008 0.4800; 0.1667 0.2497 0.4761; 0.0013 0.1674 0.7304; 0.1667 0.4163 0.7287; 0.9999 0.5000 0.9784; 0.1667 0.7500 0.9783; 0.0004 0.6664 0.2281; 0.1667 0.9161 0.2278; 0.0004 0.4999 0.4784; 0.1667 0.7500 0.4785; 0.0004 0.6662 0.7288; 0.1667 0.9170 0.7292; 0.3348 0.9993 0.9770; 0.5015 0.2494 0.9770; 0.3347 0.1659 0.2266; 0.5000 0.4173 0.2281; 0.3320 0.0009 0.4800; 0.4983 0.2509 0.4799; 0.3321 0.1674 0.7304; 0.4996 0.4171 0.7288; 0.3334 0.5000 0.9784; 0.5000 0.7514 0.9768; 0.3329 0.6664 0.2281; 0.4980 0.9155 0.2339; 0.3330 0.4999 0.4784; 0.5000 0.7483 0.4801; 0.3330 0.6662 0.7288; 0.4977 0.9154 0.7225; 0.6667 0.0000 0.9907; 0.8318 0.2494 0.9770; 0.6667 0.1689 0.2340; 0.8333 0.4173 0.2281; 0.6667 0.0000 0.4517; 0.8350 0.2509 0.4799; 0.6667 0.1692 0.7224; 0.8337 0.4171 0.7288; 0.6667 0.5000 0.9795; 0.8334 0.7514 0.9768; 0.6667 0.6682 0.2267; 0.8354 0.9155 0.2338; 0.6667 0.5002 0.4773; 0.8334 0.7483 0.4801; 0.6667 0.6653 0.7302; 0.8356 0.9154 0.7225", "N": "0.0002 0.9983 0.2145; 0.1667 0.2495 0.2151; 0.0000 0.1667 0.4626; 0.1667 0.4165 0.4643; 0.0013 0.0018 0.7148; 0.1667 0.2502 0.7142; 0.9998 0.1666 0.9667; 0.1667 0.4164 0.9650; 0.0002 0.5000 0.2144; 0.1667 0.7496 0.2146; 0.0004 0.6663 0.4649; 0.1666 0.9165 0.4649; 0.0005 0.4998 0.7149; 0.1667 0.7503 0.7147; 0.9999 0.6668 0.9644; 0.1667 0.9166 0.9644; 0.3331 0.9983 0.2145; 0.5014 0.2512 0.2146; 0.3333 0.1667 0.4626; 0.4998 0.4172 0.4647; 0.3321 0.0018 0.7147; 0.4975 0.2505 0.7146; 0.3336 0.1666 0.9667; 0.5002 0.4166 0.9646; 0.3331 0.5000 0.2144; 0.4982 0.7505 0.2146; 0.3330 0.6663 0.4649; 0.4991 0.9161 0.4770; 0.3329 0.4998 0.7149; 0.5007 0.7479 0.7147; 0.3334 0.6668 0.9644; 0.5014 0.9173 0.9524; 0.8319 0.2512 0.2146; 0.6667 0.1677 0.4770; 0.8336 0.4172 0.4647; 0.8358 0.2505 0.7146; 0.6667 0.1653 0.9524; 0.8331 0.4166 0.9646; 0.6667 0.5007 0.2149; 0.8351 0.7505 0.2146; 0.6667 0.6667 0.4630; 0.8342 0.9161 0.4770; 0.6667 0.4995 0.7144; 0.8326 0.7479 0.7147; 0.6667 0.6669 0.9664; 0.8319 0.9173 0.9525", "C": "0.6667 0.0001 0.2226", "O": "0.6667 0.0001 0.7151"}}, "run_times": ["one route's r²SCAN+rVV10 relaxations and elastic bands in our DFT code, with starts and steps from PET-MAD (96 atoms): 783 s on 8 vCPUs (AMD EPYC 9755).", "a search for paths with PET-MAD, and its r²SCAN+rVV10 saddles in our DFT code, 2 runs (96 atoms): 2,881 to 6,536 s each on 16 vCPUs (AMD EPYC 9755, Intel Xeon Platinum 8259CL).", "r²SCAN+rVV10 single points in our DFT code, with a search for lower electronic states and Bader charges (96 atoms): 472 s on 8 vCPUs (AMD EPYC 9755).", "the phases, bands and saddle relaxed again in r²SCAN, in our DFT code, with steps from PET-MAD (96 atoms): 279 s on 8 vCPUs (AMD EPYC 9755).", "r²SCAN single points in our DFT code, with a search for lower electronic states (96 atoms): 75 s on 8 vCPUs (AMD EPYC 9755).", "the phases, bands and saddle relaxed again in PBEsol, in our DFT code, with steps from PET-MAD (96 atoms): 244 s on 8 vCPUs (AMD EPYC 9755).", "PBEsol single points in our DFT code, with a search for lower electronic states (96 atoms): 81 s on 8 vCPUs (AMD EPYC 9755).", "the phases, bands and saddle relaxed again in LDA, in our DFT code, with steps from PET-MAD (96 atoms): 208 s on 8 vCPUs (AMD EPYC 9755).", "LDA single points in our DFT code, with a search for lower electronic states (96 atoms): 47 s on 8 vCPUs (AMD EPYC 9755).", "HSE06 single points in our DFT code, with a search for lower electronic states (96 atoms): 30 s on one H100.", "r²SCAN+rVV10 single points in our DFT code, with a search for lower electronic states and Berry phases (96 atoms): 106 s on 8 vCPUs (AMD EPYC 9755).", "r²SCAN single points in our DFT code, with a search for lower electronic states and Berry phases (96 atoms): 148 s on 8 vCPUs (AMD EPYC 9755).", "PBEsol single points in our DFT code, with a search for lower electronic states and Berry phases (96 atoms): 98 s on 8 vCPUs (AMD EPYC 9755).", "LDA single points in our DFT code, with a search for lower electronic states and Berry phases (96 atoms): 71 s on 8 vCPUs (AMD EPYC 9755)."]}